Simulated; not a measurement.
{"formula": "Ga4Sb3As", "space_group": "I-42m", "property": "point defect", "of": {"defect": "Ce on Ga's site"}, "method": {"name": "HSE06 supercell at one k-point, with the atoms held where r²SCAN+rVV10 left them after a search in PBEsol, and corrected for its size", "program": "VASP 6.6.1, with our DFT code for the band gap and the permittivities, and pydefect 0.10.1 for the correction", "known_error": "Levels of a 4f shell weren't checked against measurement, but in r²SCAN Eu's lay 1.1 and 2.9 eV nearer the valence band, in two crystals, than an empirical model of spectra puts them."}, "notes": ["Charges from +2 to −3 were calculated, in a supercell of 48 atoms whose images lie 11.2 Å apart. There, at one mean-value k-point, away from Γ, VASP relaxed 21 defect structures with PBEsol, and then, with r²SCAN+rVV10, the best at each charge that the defect held. A relaxation stops, often at its first step in the second functional, once it is predicted to gain under 4 meV more in the first or 8 meV in the second, and that gain is counted. One that runs out of steps may have up to 50 meV left. The size correction (after Kumagai and Oba) uses a static permittivity of 14.6, from our DFT code's perturbation theory with r²SCAN. That functional gives this crystal a direct gap of only 0.52 eV, so the permittivity is a rough one, from a coarse k-mesh that avoids the points of high symmetry.", "Only the nearest neighbours are listed, so longer bonds may be left out.", "The remaining notes are on the crystal's structure and ground state.", "Without spin–orbit coupling, a narrow gap in r²SCAN+rVV10 of a compound of Sb, Te, Hg or Tl can be too wide as well as too narrow.", "With spin–orbit coupling a gap in r²SCAN+rVV10 is usually too narrow, so it needn't be nearer the real one than the gap without."], "values": {"host_band_gap_eV": 0.87, "stable_charges": [0], "transition_levels": []}, "structure": {"cell": {"a": 5.991, "c": 11.97}, "sites": [["Ga", "8i", 0.2371, 0.2371, 0.3794], ["Sb", "2a", 0, 0, 0], ["Sb", "4d", 0, 0.5, 0.25], ["As", "2b", 0, 0, 0.5]], "relaxed_in": "r²SCAN+rVV10", "starting_structure": "a calculated one from the Open Quantum Materials Database"}, "ground_state": {"method": "r²SCAN+rVV10", "program": "our DFT code", "energy_above_hull_meV_per_atom": 15, "magnetic_order": "none"}, "notes_on_the_results": {"notes": ["VASP then ran HSE06 on four of the defect's structures and on the perfect cell, with the atoms held. Those are the states that were stable in r²SCAN or might become so, and the hybrid hasn't tested any other charge. The valence-band top is the perfect cell's highest level, moved by r²SCAN's step from its k-point to the true top, and the gap of 0.9 eV is HSE06's by our DFT code. These values leave out spin–orbit coupling, which narrows the ground state's gap by 0.19 eV.", "The defect is neutral at every Fermi level, with no level found in the gap. No positive state was found to be stable in the gap. No negative state was found to be stable in the gap.", "Counting from the valence-band top, the study from r²SCAN+rVV10's energies, in the same gap, has (+1/0) at 0.13 eV.", "At a charge of 0, with one unpaired electron and 98% of the atoms' spin on one Ce, it has 1 As at 2.76 Å, 3 Sb at 2.95 to 3.48 Å and 3 Ga at 3.18 to 3.33 Å, where Ga had 1 As at 2.47 Å and 3 Sb at 2.63 to 2.65 Å, and lies 1.4 Å off the site.", "Where Ce has a partly filled d or f shell, its levels are less sure, since its structures and spins are r²SCAN's, and a hybrid too can misplace such a shell. Spin–orbit coupling is left out, though it is strong in the f shell of Ce. Not every starting structure settled in the search for a distortion that traps an electron at a charge of +1, so a lower state at a charge of 0 may have been missed."]}, "run_times": {"this_property": ["Our DFT code, r²SCAN single point, 2 runs (8 atoms): 8 s (75 k-points) and 8 s (200 k-points) on 4 vCPUs (Intel Xeon 6975P-C).", "Our DFT code, r²SCAN single point with band energies, 3 runs (8 atoms): from 7 s (147 k-points, bands at 3 k-points) to 19 s (147 k-points, bands at 70 k-points) on 4 vCPUs, summing to 34 s.", "Our DFT code, HSE06 single point with band energies (8 atoms, 75 k-points, bands at 1 k-point): 43 s on 16 vCPUs (AMD EPYC).", "Our DFT code, r²SCAN DFPT permittivity and Born charges with their ground state (8 atoms, 75 k-points): 12 min on 4 vCPUs (AMD EPYC).", "Our DFT code, r²SCAN DFPT Γ-point phonons with their ground state (8 atoms, 75 k-points): 5.8 min on 16 vCPUs (AMD EPYC).", "pydefect, finite-size charge corrections, 28 runs: 1 to 3 s each on 4 vCPUs, summing to 62 s.", "Its runs, timed or not, include those on the perfect crystal, and the semilocal search for the defect's structures."]}}